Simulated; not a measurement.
{"formula": "MoSi2", "space_group": "I4/mmm", "property": "lattice thermal conductivity", "of": {"temperature_K": 600}, "method": {"name": "the phonons' Boltzmann equation with three-phonon, four-phonon and isotope scattering but none by electrons, and wave-like tunnelling between branches, on forces from r²SCAN", "program": "The DFT code, phono3py 4.13 and FourPhonon 1.3, with our own scripts for the force constants", "known_error": "In our test on six metals, against the lattice's part in published calculations that have the electrons' scattering, three came within 15% and three were about 2 to 4 times too high, and four carbides and nitrides that we checked for their high values were 4 to 9 times too high."}, "notes": ["The conductivity is a mean over directions, for the perfect lattice as it is at 0 K, whether or not that survives to this temperature.", "The force constants were fitted to the forces in 88 randomly displaced supercells, without the long-range forces of Born charges, which need a gap.", "In r²SCAN the crystal has no gap, or one of under 0.1 eV. Heat that electrons carry, which is most of a good metal's, is left out, and so is their scattering of phonons. In our test, InAs, InSb and black phosphorus, whose calculated gaps are under 0.1 eV, came within 13% of their measured conductivities. Cu, TiC and θ-TaN came within 15% of the lattice's part in published calculations that have that scattering, but W was 4 times as high. Al was about 2 to 3.5 times as high as published even without it.", "The strongest bonds set the cubic forces' share, which says little of a loosely held atom.", "The carriers' medians are weighted by the heat that each mode carries, and that of the free path needn't be the product of the other two. These medians follow whichever modes still carry the heat, so more scattering can raise them.", "Branches are counted from the lowest at each wavevector.", "The phonons' mesh has 6,498 wavevectors, and a listed mode's share of the heat is that of all its equivalent wavevectors together. The modes nearest Γ also stand for the longer waves that the mesh misses, so their shares, and those of the lowest frequencies, depend on the mesh.", "Tunnelling between branches is in the conductivity, and is left out of the shares of the heat and of the medians. Tunnelling isn't calculated again for any figure in grains, with one isotope or without four-phonon scattering.", "The grains' walls are taken to scatter every phonon.", "The heat capacity and the diffusivity too are the vibrations' alone.", "The supercells' electrons are smeared by 0.2 eV, which weakens any anomaly that comes from the Fermi surface.", "Wavevectors q are in the reciprocal axes of the conventional cell."], "values": {"conductivity_W_per_m_K": 20, "conductivity_by_axis_W_per_m_K": {"a": 18, "b": 18, "c": 24}, "isotopically_pure_conductivity_W_per_m_K": 23, "conductivity_in_100_nm_grains_W_per_m_K": 15, "lattice_thermal_diffusivity_mm2_per_s": 6.7, "isochoric_heat_capacity_MJ_per_m3_K": 2.97, "heat_carriers": {"median_free_path_nm": 21, "median_speed_km_per_s": 4.0, "median_lifetime_ps": 5.2, "percent_of_heat_capacity_that_carries_half_the_heat": 4.9}, "frequency_below_which_heat_is_carried_cm-1": {"50%": 187, "90%": 322}, "percent_of_heat_by_frequency_cm-1": {"0 to 50": 9, "50 to 100": 11, "100 to 150": 14, "150 to 200": 23, "200 to 250": 21, "250 to 300": 9, "300 to 350": 7, "350 to 400": 5, "over 400": 1}, "percent_of_heat_by_branch": {"1": 28, "2": 21, "3": 30, "4": 3, "5": 3, "6": 4, "7 to 9": 11}, "modes_that_carry_the_most_heat": [{"branch": 3, "at": "q = (1/19, 0, 0)", "equivalent_wavevectors": 4, "frequency_cm-1": 44, "speed_km_per_s": 7.9, "lifetime_ps": 57, "percent_of_heat": 2.3}, {"branch": 1, "at": "q = (1/19, 0, 1/9)", "equivalent_wavevectors": 8, "frequency_cm-1": 39, "speed_km_per_s": 5.4, "lifetime_ps": 35, "percent_of_heat": 1.0}, {"branch": 3, "at": "q = (1/19, 0, 1/9)", "equivalent_wavevectors": 8, "frequency_cm-1": 63, "speed_km_per_s": 8.6, "lifetime_ps": 13, "percent_of_heat": 1.0}, {"branch": 3, "at": "q = (0, 0, 1/9)", "equivalent_wavevectors": 2, "frequency_cm-1": 43, "speed_km_per_s": 9.0, "lifetime_ps": 43, "percent_of_heat": 0.9}, {"branch": 2, "at": "q = (1/19, 0, 0)", "equivalent_wavevectors": 4, "frequency_cm-1": 31, "speed_km_per_s": 5.7, "lifetime_ps": 38, "percent_of_heat": 0.8}, {"branch": 3, "at": "q = (1/19, 1/19, 1/9)", "equivalent_wavevectors": 8, "frequency_cm-1": 78, "speed_km_per_s": 8.4, "lifetime_ps": 11, "percent_of_heat": 0.7}, {"branch": 1, "at": "q = (1/19, 1/19, 0)", "equivalent_wavevectors": 4, "frequency_cm-1": 39, "speed_km_per_s": 4.9, "lifetime_ps": 54, "percent_of_heat": 0.7}, {"branch": 2, "at": "q = (1/19, 0, 1/9)", "equivalent_wavevectors": 8, "frequency_cm-1": 41, "speed_km_per_s": 5.6, "lifetime_ps": 20, "percent_of_heat": 0.6}], "heat_capacity_weighted_anharmonic_linewidth_percent_of_frequency": 0.62, "cubic_forces_at_classical_thermal_displacements_percent_of_harmonic": 16, "four_phonon_percent_of_heat_carrying_phonons_scattering": 15, "tunnelling_percent_of_conductivity": 1}, "structure": {"cell": {"a": 3.202, "c": 7.819}, "sites": [["Mo", "2a", 0, 0, 0], ["Si", "4e", 0, 0, 0.3353]], "relaxed_in": "r²SCAN", "starting_structure": "a measured one from the Crystallography Open Database"}, "ground_state": {"method": "r²SCAN", "program": "dft", "energy_above_hull_meV_per_atom": 0, "magnetic_order": "none"}, "notes_on_the_results": {"notes": ["The conductivity would be 27% higher without four-phonon scattering, and 2% lower in the relaxation-time approximation.", "Our own correction for the longest sound waves, which phono3py's mesh samples poorly, gives 4% of the conductivity.", "A separate calculation of its harmonic spectrum, by frozen waves, found no imaginary mode at its own wavevectors."]}, "run_times": {"this_property": ["Drawing of randomly displaced supercells: 1 s on 4 vCPUs (Intel Xeon).", "r²SCAN single point, 92 runs: from 4 s (18 atoms, 72 k-points) to 52 s (30 atoms, 120 k-points) on 16 vCPUs, summing to 20 min.", "phono3py and FourPhonon, phonon Boltzmann transport with three-phonon scattering and randomly sampled four-phonon processes, after a fit of force constants to given forces (3 atoms, 6,498 three-phonon q-points): 6.5 min on 16 vCPUs (AMD EPYC).", "Together these used 7.0 vCPU-hours."]}}